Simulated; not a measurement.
{"formula": "C21H13ClO", "space_group": "P-1", "property": "spin–orbit splittings at the band edges", "method": {"name": "r²SCAN with spin–orbit coupling", "program": "dft", "known_error": "In our tests on 11 semiconductors with no atom heavier than tellurium, r²SCAN's split-off energies were typically 5% under the measured ones (in Carrier and Wei, arXiv:cond-mat/0403409), while its gaps are usually too narrow, and its spin splittings have had only one test against measurement (Sakano et al., arXiv:1205.3005)."}, "notes": ["The bands, and so the gap, were made self-consistent with spin–orbit coupling, with no atom moved.", "The crystal has an inversion, which with time reversal keeps every level twofold, so no band's spins are split.", "Coordinates of k are in the reciprocal axes of the conventional cell.", "The remaining notes are on the crystal's structure and ground state.", "In a crystal of molecules, the gap in r²SCAN+rVV10 was typically 35 to 45% narrower than by G₀W₀ in our tests."], "values": {"r²SCAN_gap_without_the_coupling_eV": 2.02, "r²SCAN_gap_with_the_coupling_eV": 2.02, "valence_top_at": "Γ", "conduction_bottom_at": "zone-boundary point k = (0, 0, 0.5)", "valence_spin_splitting_meV": 0, "valence_spin_splitting_coefficient_α_eV_Å": 0, "conduction_spin_splitting_meV": 0, "conduction_spin_splitting_coefficient_α_eV_Å": 0}, "structure": {"cell": {"a": 7.567, "b": 8.135, "c": 12.612, "alpha": 81.06, "beta": 81.79, "gamma": 69.58}, "sites": [["C", "2i", 0.0514, 0.2266, 0.4604], ["C", "2i", 0.096, 0.7031, 0.3216], ["C", "2i", 0.0913, 0.1646, 0.6573], ["C", "2i", 0.1143, 0.1903, 0.3539], ["C", "2i", 0.1172, 0.6182, 0.5205], ["C", "2i", 0.1453, 0.1144, 0.5468], ["C", "2i", 0.1885, 0.6864, 0.2172], ["C", "2i", 0.1952, 0.5972, 0.4078], ["C", "2i", 0.1957, 0.3207, 0.8484], ["C", "2i", 0.2082, 0.3686, 0.9472], ["C", "2i", 0.2168, 0.1457, 0.8372], ["C", "2i", 0.2174, 0.0911, 0.7321], ["C", "2i", 0.2433, 0.2435, 0.0374], ["C", "2i", 0.2526, 0.0232, 0.9293], ["C", "2i", 0.2662, 0.0418, 0.332], ["C", "2i", 0.2662, 0.0693, 0.0284], ["C", "2i", 0.2953, 0.9614, 0.5224], ["C", "2i", 0.3692, 0.5672, 0.1993], ["C", "2i", 0.355, 0.9251, 0.4171], ["C", "2i", 0.377, 0.4762, 0.3888], ["C", "2i", 0.4647, 0.4604, 0.2854], ["H", "2i", 0.0392, 0.2818, 0.29], ["H", "2i", 0.1202, 0.7703, 0.1491], ["H", "2i", 0.1723, 0.4162, 0.7771], ["H", "2i", 0.1895, 0.5047, 0.9544], ["H", "2i", 0.2545, 0.2816, 0.1142], ["H", "2i", 0.2951, -0.0319, 0.0965], ["H", "2i", 0.3159, 0.0133, 0.2498], ["H", "2i", 0.344, -0.017, 0.7105], ["H", "2i", 0.3673, 0.8686, 0.5865], ["H", "2i", 0.4376, 0.5607, 0.1177], ["H", "2i", 0.4481, 0.4002, 0.4581], ["H", "2i", 0.392, 0.6296, 0.7284], ["H", "2i", 0.4722, 0.806, 0.4005], ["O", "2i", 0.196, 0.5153, 0.5955], ["Cl", "2i", 0.2764, 0.805, 0.9203]], "relaxed_in": "r²SCAN+rVV10", "starting_structure": "a measured one from the Crystallography Open Database"}, "ground_state": {"method": "r²SCAN+rVV10", "program": "dft", "energy_above_hull_meV_per_atom": 206, "magnetic_order": "none"}, "notes_on_the_results": {"notes": ["Without the coupling, neither edge is a threefold level that lies clear of the other bands, so no split-off energy is given.", "The remaining notes are on the crystal's structure and ground state.", "Its volume ends 7% smaller than in the measured structure from which it began. The calculation leaves out thermal and zero-point expansion."]}, "run_times": {"this_property": ["r²SCAN single point, 2 runs (72 atoms): 12 s (18 k-points) and 37 s (60 k-points) on 16 vCPUs (Intel Xeon).", "r²SCAN single point with band energies, 2 runs (72 atoms, 18 k-points): 11 s (bands at 30 k-points) and 42 s (bands at 94 k-points) on 16 vCPUs.", "r²SCAN+SOC single point with band energies (72 atoms, 18 k-points, with a search for the band edges over many further k-points): 40 s on 16 vCPUs (Intel Xeon).", "Together these used 38 vCPU-minutes."]}}